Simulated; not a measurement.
{"formula": "WO3", "space_group": "P2_1/c", "property": "point defect", "of": {"defect": "B on O's site", "site": ["O", "4e", 0.2482, 0.1849, 0.4941]}, "method": {"name": "DD-RSH-CAM supercell at one k-point, with the atoms relaxed from where r²SCAN left them after a search in PBEsol, and corrected for its size", "program": "VASP 6.6.1, with our DFT code for the band gap and the permittivities, and pydefect 0.10.1 for the correction", "known_error": "This sort of defect wasn't checked systematically, but donors' levels deeper than 0.1 eV were 0.4 eV from measured ones on average, and anion vacancies' 0.2 eV; those tests had no relaxation in the hybrid. This method failed a later check on impurities of many sorts, though it would have passed without the cases in Ge. It missed 6 of 24 measured levels, and we allowed at most a fifth. With each missed one put at a band edge, it was off by 19% of the gap on average, and a guess of mid-gap by 28%. That leaves out 82 more, which it hadn't settled or hadn't been run for. Of the 17 in hosts other than Ge it missed 3, and was off by 14%, against that guess's 25%."}, "notes": ["VASP then relaxed the perfect cell and three of the defect's structures in DD-RSH-CAM, on the same lattice. The perfect cell's atoms moved by up to 0.13 Å, which gained 0.68 eV, and the defect's structures were given the same moves beforehand. The valence-band top is the perfect cell's highest level, moved by r²SCAN's step from its k-point to the true top. The gap of 3.99 eV is DD-RSH-CAM's by our DFT code on r²SCAN's structure, plus the 0.05 eV by which relaxing widened it at the cell's k-point. These values leave out spin–orbit coupling, which narrows the ground state's gap by 0.02 eV. DD-RSH-CAM's share of exact exchange falls from 100% at short range to 19% at long range, which is the inverse of the crystal's electronic permittivity, and is half way between at 0.4 Å. Where a band edge is made of d levels whose shell isn't full, DD-RSH-CAM's gap can be far too wide: by 1 to 3 eV in the monoxides from MnO to NiO (Liu et al., 2020, J. Phys.: Condens. Matter 32, 015502). In our tests it is 0.7 eV too wide in TiO₂, whose shell is empty, and in LiCoO₂, whose cobalt has no moment, it is 6.5 eV where HSE06 gives 4.2.", "The remaining notes are on the crystal's structure and ground state.", "The gap in r²SCAN is typically 20 to 30% too narrow, by our tests."], "caution": "Some of these results are doubtful; see the notes after them.", "structure": {"cell": {"a": 5.285, "b": 5.193, "c": 7.742, "beta": 91.37}, "sites": [["W", "4e", 0.2458, 0.2351, 0.2139], ["O", "4e", 0.0395, 0.5372, 0.2827], ["O", "4e", 0.2482, 0.1849, 0.4941], ["O", "4e", 0.4687, 0.5315, 0.7173]], "relaxed_in": "r²SCAN", "starting_structure": "a calculated one from the Materials Project"}, "values": {"stable_charges": null, "transition_levels": null}, "ground_state": {"method": "r²SCAN", "program": "our DFT code", "energy_above_hull_meV_per_atom": 0, "magnetic_order": "none"}, "notes_on_the_results": {"notes": ["Charges from +3 to −3 were calculated, in a supercell of 64 atoms whose images lie 10.4 Å apart. There, at one mean-value k-point, away from Γ, VASP relaxed 127 defect structures with PBEsol, and then, with r²SCAN, the best at each charge that the defect held. A relaxation stops, often at its first step in the second functional, once it is predicted to gain under 4 meV more in the first or 8 meV in the second, and that gain is counted. One that runs out of steps may have up to 50 meV left. The size correction (after Kumagai and Oba) uses a static permittivity of 10 to 60 by axis. Each of three sites of O had its own search through the charges. The numbers here are for the site O2, on which the defect costs least in r²SCAN, to within 0.05 eV, at a charge of +3.", "The defect's levels aren't settled, since at a charge of +3 the whole cell rearranged. Started from the same rearrangement, the perfect supercell gains nothing that matters in PBEsol, so the rearrangement is the defect's own, and reaches too far for this cell. The study goes on without counting those runs of the defect, so none of the numbers below is settled.", "As the Fermi level rises through the gap, the defect's charge goes from +3 to +2, then +1, then 0. (+3/+2) lies 3.23 eV above the valence-band top and 0.76 eV below the conduction-band bottom. (+2/+1) isn't settled: at a charge of +1, a further electron may well be held like the one before it, but this method can't show by how much. (+1/0) isn't settled: at a charge of +1, a further electron may well be held like the one before it, but this method can't show by how much. It isn't known whether the defect can turn negative.", "Counting from the valence-band top, the study from r²SCAN's energies, in HSE06's gap of 3.1 eV, has (+3/+2) shallow, about 0.14 eV from the conduction-band bottom by a hydrogen-like model; (+2/+1) shallow, about 0.064 eV from the conduction-band bottom by a hydrogen-like model; (+1/0) shallow, about 0.016 eV from the conduction-band bottom by a hydrogen-like model.", "At a charge of +2, with one unpaired electron and 78% of the atoms' spin on seven W, it has 2 O at 1.32 Å, where O had 1 W at 1.73 Å (of which 1 W is now 2.22 Å away), and lies 1.5 Å off the site, and one O atom has moved 0.9 Å towards the defect's site. At a charge of +3, it has 2 O at 1.33 Å, where O had 1 W at 1.73 Å (of which 1 W is now 2.23 Å away), and lies 1.5 Å off the site, and one O atom has moved 0.8 Å towards the defect's site.", "The defect's own relaxation in DD-RSH-CAM gained 0.33 eV at +3, 0.39 eV at +2 and 0.19 eV at −1.", "At a charge of +2 the defect can capture a hole from the valence-band top, which frees 3.23 eV. Its luminescence isn't settled, since its levels aren't, so these numbers are only for information. The atoms then move, by 3.3 amu^½ Å in mass-weighted distance, and give 0.50 eV to phonons, so the emission peaks at 2.73 eV. Of that relaxation, 0.25 eV is the correction for the cell's size, mostly for the ions' polarisation beyond it. The motion and its forces are only those within the cell. By the forces that set off that motion, the phonons' mean energy is 57 meV, and so the Huang–Rhys factor is 8.8. That makes the band 0.40 eV wide at half its height in the cold, and 0.44 eV at 300 K. The two states' parabolas cross 3.7 eV up, which is the classical barrier to capture without light. Any error in DD-RSH-CAM's gap passes into these energies.", "At a charge of +3, +1 and −1 at least one starting structure didn't settle, or rearranged the whole cell, and is left out.", "The levels on the other sites are only for information, and are from r²SCAN's energies, counted from HSE06's valence-band top. On O1 it costs 0.29 eV more in mid-gap, and has (+3/+2) shallow, about 0.14 eV from the conduction-band bottom by a hydrogen-like model; (+2/+1) shallow, about 0.064 eV from the conduction-band bottom by a hydrogen-like model; (+1/0) shallow, about 0.016 eV from the conduction-band bottom by a hydrogen-like model. On O3 it costs 2.20 eV more in mid-gap, and has (+2/+1) not settled; (+1/0) not settled, though that isn't settled. On O3 the levels aren't settled, since at a charge of +3 the whole cell rearranged. Started from the same rearrangement, the perfect supercell gains nothing that matters in PBEsol, so the rearrangement is the defect's own, and reaches too far for this cell. So a lower state on another site may have been missed.", "No charge more positive than +3 was calculated, though it may reach one, so a level may be missing. Only the nearest neighbours are listed, so longer bonds may be left out. An element's sites are numbered in the order in which the structure lists them.", "No functional gave this defect settled charges or levels, so there are none to compare."]}, "run_times": {"this_property": ["Our DFT code, r²SCAN DFPT permittivity and Born charges with their ground state (16 atoms, 72 k-points, further k-points of its own for the field's response): 39 s on 16 vCPUs (Intel Xeon).", "Our DFT code, RPA@r²SCAN dielectric matrix at one q-point with its ground state (16 atoms, 4 k-points, 886 empty bands, 150 eV screening cutoff): 13 s on 16 vCPUs (AMD EPYC).", "Our DFT code, DD-RSH-CAM single point (16 atoms, 48 k-points): 74 s on 16 vCPUs (Intel Xeon).", "Our DFT code, DD-RSH-CAM's screened stand-in single point with band energies (16 atoms, 48 k-points, bands at 4 k-points): 93 s on 16 vCPUs (AMD EPYC).", "Our DFT code, r²SCAN single point (16 atoms, 48 k-points): 5 s on 4 vCPUs (AMD EPYC).", "Our DFT code, HSE06 single point with band energies (16 atoms, 48 k-points, bands at 4 k-points): 72 s on 16 vCPUs (Intel Xeon).", "Our DFT code, r²SCAN single point with band energies (16 atoms, 96 k-points, bands at 4 k-points): 7 s on 4 vCPUs (AMD EPYC).", "Our DFT code, r²SCAN DFPT Γ-point phonons, permittivity and Born charges with their ground state (16 atoms, 72 k-points, further k-points of its own for the field's response): 84 s on 16 vCPUs (Intel Xeon).", "pydefect, finite-size charge corrections, 139 runs: 1 to 3 s each on 4 vCPUs, summing to 4.9 min.", "Its runs, timed or not, include those on the perfect crystal, and the semilocal search for the defect's structures."]}}